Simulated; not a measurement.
{"property": "hyperfine couplings of a paramagnetic defect, as ESR and ENDOR would see them", "host": "α-quartz SiO₂", "formula": "SiO2", "defect": "B on a site of Si next to S on a site of O", "symbol": "B_Si–S_O", "charge": 0, "spin_S": "1/2", "method": "Every coupling is calculated by DFT, and not measured, in the plane-wave PAW program VASP 6.6.1 (a patched build), with the tensors as in Szász, Hornos, Marsman and Gali (Phys. Rev. B 88, 075202). Each is under its method's name: the screened hybrid HSE06; DD-PBE0, an unscreened hybrid with a share of 1/ε∞ = 0.417 of exact exchange (with ε∞ from r²SCAN in our DFT code); the meta-GGA r²SCAN; or the GGA PBEsol. With less exact exchange a trapped carrier tends to spread further. The cell has 144 sites, on r²SCAN's lattice from our DFT code, with the Γ point alone, a cutoff of 400 eV and the PAW files B, O, S_GW and Si_GW. The starting structure and the spin came from an earlier search over sites, shapes and spins, in r²SCAN and HSE06 in our DFT code. HSE06 relaxed it at that spin, aiming at forces under 0.05 eV/Å. Each method was then made self-consistent at that one structure and spin, from HSE06's orbitals. The contact term includes VASP's perturbative term for the core's polarisation at B and O, which VASP finds with a GGA's potential in every method. It leaves out the frozen core's polarisation at S and Si. The calculation is scalar-relativistic, with no spin–orbit coupling, and so has no g shift and no orbital term. It has no vibrations either. Nuclear spins, moments and abundances are from EasySpin's table, after Stone (IAEA INDC(NDS)-0658 and 0650).", "lab_check": "For nuclei other than transition-metal guests' own, the method passed its check against 73 measured couplings of 45 centres: HSE06's median error in a coupling's size was 7%, with 65 within 30%. DD-PBE0's was 7%, r²SCAN's 10% and PBEsol's 19%. HSE06's median error in 16 measured quadrupole couplings' sizes was 8%, and 58 of 71 centres had the point group of their source's model. Signs weren't checked, and many of the measured values were read from abstracts or from others' tables. Another 8 measured centres have no finished calculation.", "known_error": "In tests in HSE06 on a few centres, the largest coupling of the atom with the most spin changed by up to 7% in a cell twice as large (5 centres, in SiC, AlN, Si₃N₄ and HfO₂), by up to 3% with a higher cutoff and finer grids (9 centres), and by under 1% when relaxed further (10). In the first two of those tests, weaker couplings changed by up to 11% and 6%. All of those were at the Γ point. For five more centres in smaller cells of InGaZnO₄, In₂O₃ and ZnO, three of them at a mean-value point, the higher cutoff and finer grids changed none by over 4%. In narrower gaps the spin reaches further, and the errors are larger: for Se⁺ in Si, in PBEsol, 512 sites on a mesh changed the nearest Si's coupling by about 20%, and a weaker one by over a factor of two. Each PAW file was tested on a few small radicals or free ions, against all-electron X2C in PySCF in the same functional, with the coupling's operator by our own code. Each isotope below has VASP's error in a for the worst test with s-like spin, and for the worst with pure p or d spin, whose a comes from polarisation alone, where there was such a test. Those errors are percentages of the all-electron HSE06 value, and a positive one lies on the side away from zero. With p or d spin, much of r²SCAN's and PBEsol's difference from HSE06 in a is this error in the core's treatment, so b and the atoms' spins compare the functionals more fairly. The field gradients weren't tested in that way. Quadrupole couplings of B, Zn, Ga, Ge and In may be somewhat off. Searching 61 defects again, with three times the random moves, found a lower state at 7 of their 183 stable charges (4%).", "definitions": "Couplings are for H = S·A·I, with the state's whole spin S, and include the sign of the isotope's magnetic moment. The isotropic part a is the contact term. The axial part b is half of the dipolar principal value of largest size, so an axial tensor has a + 2b along its axis and a − b across it. At g = 2, 28.0 MHz splits a line by 1 mT. Vzz is the electric field gradient's principal value of largest size, and η is |Vxx − Vyy|/|Vzz|. In the methods other than HSE06, b and Vzz are from the principal values whose axes lie nearest to HSE06's. An atom's spin is the net spin, in electrons, of all the space that is nearer to it than to any other atom, so a vacancy's is shared among its neighbours. The parts by angular momentum are those within its PAW sphere, which misses much of a diffuse orbital and can take in some of a neighbour's. Places are in Å from the defect's middle. They and the axes are in the Cartesian frame of the primitive cell below. A small v is a vacancy.", "structure_in_HSE06": {"in_words": "One S lies 0.57 Å from a 2-fold site of O, with 1 Si at 2.09 Å and 1 B at 2.52 Å. One B lies 0.72 Å from a 4-fold site of Si, with 3 O at 1.37 Å. Those two atoms are 2.52 Å apart.", "atoms_as_element_x_y_z_spin": ["S 1.08 -0.51 -0.40 0.87", "B -1.08 0.51 0.40 0.00", "O -0.48 1.35 1.29 0.02", "O -1.57 1.00 -0.79 0.00", "O -1.46 -0.75 0.80 0.00", "Si 2.21 0.56 -1.80 0.01"]}, "spin_on_all_atoms_by_element": {"HSE06": {"B": 0.0, "O": 0.12, "S": 0.87, "Si": 0.01}, "DD-PBE0": {"B": 0.0, "O": 0.11, "S": 0.89, "Si": 0.01}, "r²SCAN": {"B": 0.0, "O": 0.14, "S": 0.85, "Si": 0.0}, "PBEsol": {"B": 0.0, "O": 0.18, "S": 0.81, "Si": 0.01}}, "isotopes": {"³³S": {"I": "3/2", "γ/2π_MHz/T": 3.272, "Q_barn": -0.0678, "natural_abundance_percent": 0.76, "tests_on_radicals": {"with s-like spin": {"all_electron_a_in_HSE06_MHz": 230, "VASP's_error_percent": {"HSE06": 1, "r²SCAN": -3, "PBEsol": 3}}, "with pure p spin": {"all_electron_a_in_HSE06_MHz": 34.3, "VASP's_error_percent": {"HSE06": -1, "r²SCAN": -18, "PBEsol": 18}}, "VASP's_error_in_b_in_HSE06_percent": 0}}, "¹¹B": {"I": "3/2", "γ/2π_MHz/T": 13.663, "Q_barn": 0.04059, "natural_abundance_percent": 80.1, "tests_on_radicals": {"with s-like spin": {"all_electron_a_in_HSE06_MHz": 375, "VASP's_error_percent": {"HSE06": 1, "r²SCAN": 2, "PBEsol": 4}}, "with pure p spin": {"all_electron_a_in_HSE06_MHz": -22.0, "VASP's_error_percent": {"HSE06": 99, "r²SCAN": -81, "PBEsol": 5}}, "VASP's_error_in_b_in_HSE06_percent": 2}}, "²⁹Si": {"I": "1/2", "γ/2π_MHz/T": -8.465, "natural_abundance_percent": 4.6832, "tests_on_radicals": {"with s-like spin": {"all_electron_a_in_HSE06_MHz": -416, "VASP's_error_percent": {"HSE06": 1, "r²SCAN": -5, "PBEsol": 2}}, "with pure p spin": {"all_electron_a_in_HSE06_MHz": -145, "VASP's_error_percent": {"HSE06": 3, "r²SCAN": -15, "PBEsol": 8}}, "VASP's_error_in_b_in_HSE06_percent": -1}}, "¹⁷O": {"I": "5/2", "γ/2π_MHz/T": -5.774, "Q_barn": -0.0256, "natural_abundance_percent": 0.038, "tests_on_radicals": {"with s-like spin": {"all_electron_a_in_HSE06_MHz": -275, "VASP's_error_percent": {"HSE06": 3, "r²SCAN": 15, "PBEsol": 6}}, "with pure p spin": {"all_electron_a_in_HSE06_MHz": -58.8, "VASP's_error_percent": {"HSE06": 5, "r²SCAN": 69, "PBEsol": 19}}, "VASP's_error_in_b_in_HSE06_percent": 2}}}, "about_the_shells": "No symmetry was imposed on the runs. The approximate point group has those of the crystal's operations that keep the nearby atoms within 0.07 Å (0.2 Å in a flexible network, if its bonds match), and the main spins and their couplings within 15%, in HSE06 or on a mesh if one was run. Spins and tensors are averaged over it, since the supercell and its k-point often have less symmetry than the defect. Where they split like nuclei by more than that, the group found is too low. A shell is the nuclei of one element that lie about as far from the defect's middle and whose principal values match within about 5% of the largest, by symmetry or by chance. Its values are their mean, and its place, neighbours and axis are those of one of them. Only the defect's own atoms, those with the most spin and the most strongly coupled are given, and none that lies nearly as close to the defect's image in the next cell. The values are for one frozen structure, whose spin can be gathered on fewer atoms than ESR finds. A real centre that hops or tunnels between like distortions shows their average, and one on another of the host's sites may differ.", "approximate_point_group": "C1", "shells": [{"nucleus": "³³S", "count": 1, "role": "the defect's own and the one with the most spin in HSE06", "place_Å": "1.08 -0.51 -0.40", "neighbours": "1 Si at 2.09 Å", "spin_on_each_atom": {"HSE06": 0.87, "DD-PBE0": 0.887, "r²SCAN": 0.854, "PBEsol": 0.814}, "spin_in_its_sphere_in_HSE06": {"s": 0.015, "p": 0.517, "d": 0.002}, "isotropic_a_MHz": {"HSE06": 9.98, "DD-PBE0": 15.5, "r²SCAN": 39.8}, "axial_b_MHz": {"HSE06": 83.4, "DD-PBE0": 84.4, "r²SCAN": 81.4, "PBEsol": 78.6}, "principal_values_in_HSE06_MHz": [177, -73.9, -73.0], "axis_of_b_in_HSE06": "0.33 0.60 0.73", "quadrupole_coupling_eQVzz/h_MHz": {"HSE06": -42.5, "DD-PBE0": -43.2, "r²SCAN": -41.4, "PBEsol": -39.7}, "η_in_HSE06": 0.77}, {"nucleus": "¹¹B", "count": 1, "role": "the defect's own", "place_Å": "-1.08 0.51 0.40", "from_the_nearest_atom_with_the_most_spin_Å": 2.52, "neighbours": "3 O at 1.37 Å", "spin_on_each_atom": {"HSE06": -0.003, "DD-PBE0": -0.003, "r²SCAN": -0.004, "PBEsol": -0.003}, "spin_in_its_sphere_in_HSE06": {"p": -0.002}, "isotropic_a_MHz": {"HSE06": -0.93, "DD-PBE0": -0.78, "r²SCAN": -0.84, "PBEsol": -1.17}, "core's_part_of_a_in_HSE06_MHz": 0.23, "axial_b_MHz": {"HSE06": 0.81, "DD-PBE0": 0.84, "r²SCAN": 0.76, "PBEsol": 0.71}, "principal_values_in_HSE06_MHz": [-2.13, -1.35, 0.68], "axis_of_b_in_HSE06": "0.89 -0.36 -0.27", "quadrupole_coupling_eQVzz/h_MHz": {"HSE06": 3.26, "DD-PBE0": 3.43, "r²SCAN": 3.25, "PBEsol": 2.93}, "η_in_HSE06": 0.1}, {"nucleus": "²⁹Si", "count": 1, "place_Å": "2.21 0.56 -1.80", "from_the_nearest_atom_with_the_most_spin_Å": 2.09, "neighbours": "3 O at 1.61 Å and 1 S at 2.09 Å", "spin_on_each_atom": {"HSE06": 0.009, "DD-PBE0": 0.01, "r²SCAN": 0.005, "PBEsol": 0.009}, "spin_in_its_sphere_in_HSE06": {"s": -0.003, "p": -0.006, "d": 0.002}, "isotropic_a_MHz": {"HSE06": 28.1, "DD-PBE0": 28.7, "r²SCAN": 30.3, "PBEsol": 27.0}, "axial_b_MHz": {"HSE06": -0.48, "DD-PBE0": -0.5, "r²SCAN": -0.54, "PBEsol": -0.47}, "principal_values_in_HSE06_MHz": [28.9, 28.2, 27.1], "axis_of_b_in_HSE06": "0.19 0.64 0.75"}, {"nucleus": "¹⁷O", "count": 1, "place_Å": "2.28 -0.43 -3.07", "from_the_nearest_atom_with_the_most_spin_Å": 2.93, "neighbours": "2 Si at 1.61 to 1.62 Å", "spin_on_each_atom": {"HSE06": 0.028, "DD-PBE0": 0.024, "r²SCAN": 0.034, "PBEsol": 0.04}, "spin_in_its_sphere_in_HSE06": {"s": 0.001, "p": 0.021}, "isotropic_a_MHz": {"HSE06": -8.35, "DD-PBE0": -9.12, "r²SCAN": -9.92, "PBEsol": -6.61}, "core's_part_of_a_in_HSE06_MHz": 3.6, "axial_b_MHz": {"HSE06": -4.74, "DD-PBE0": -4.06, "r²SCAN": -5.82, "PBEsol": -6.48}, "principal_values_in_HSE06_MHz": [-17.8, -3.62, -3.6], "axis_of_b_in_HSE06": "-0.62 -0.36 0.70", "quadrupole_coupling_eQVzz/h_MHz": {"HSE06": -5.01, "DD-PBE0": -5.13, "r²SCAN": -4.72, "PBEsol": -4.63}, "η_in_HSE06": 0.19}, {"nucleus": "¹⁷O", "count": 1, "place_Å": "0.99 -3.48 -0.94", "from_the_nearest_atom_with_the_most_spin_Å": 3.02, "neighbours": "2 Si at 1.61 Å", "spin_on_each_atom": {"HSE06": 0.016, "DD-PBE0": 0.015, "r²SCAN": 0.018, "PBEsol": 0.021}, "spin_in_its_sphere_in_HSE06": {"s": 0.001, "p": 0.009}, "isotropic_a_MHz": {"HSE06": -7.56, "DD-PBE0": -7.59, "r²SCAN": -9.05, "PBEsol": -7.47}, "core's_part_of_a_in_HSE06_MHz": 1.49, "axial_b_MHz": {"HSE06": -2.22, "DD-PBE0": -1.95, "r²SCAN": -2.67, "PBEsol": -2.95}, "principal_values_in_HSE06_MHz": [-12.0, -5.36, -5.32], "axis_of_b_in_HSE06": "0.03 1.00 0.07", "quadrupole_coupling_eQVzz/h_MHz": {"HSE06": -5.37, "DD-PBE0": -5.47, "r²SCAN": -5.1, "PBEsol": -5.05}, "η_in_HSE06": 0.17}, {"nucleus": "¹⁷O", "count": 1, "place_Å": "-0.48 1.35 1.29", "from_the_nearest_atom_with_the_most_spin_Å": 2.96, "neighbours": "1 B at 1.37 Å and 1 Si at 1.60 Å", "spin_on_each_atom": {"HSE06": 0.024, "DD-PBE0": 0.02, "r²SCAN": 0.028, "PBEsol": 0.034}, "spin_in_its_sphere_in_HSE06": {"s": 0.001, "p": 0.017}, "isotropic_a_MHz": {"HSE06": -3.98, "DD-PBE0": -4.58, "r²SCAN": -5.31, "PBEsol": -2.93}, "core's_part_of_a_in_HSE06_MHz": 2.92, "axial_b_MHz": {"HSE06": -3.8, "DD-PBE0": -3.26, "r²SCAN": -4.69, "PBEsol": -5.29}, "principal_values_in_HSE06_MHz": [-11.6, -0.18, -0.18], "axis_of_b_in_HSE06": "0.80 -0.46 -0.39", "quadrupole_coupling_eQVzz/h_MHz": {"HSE06": -6.4, "DD-PBE0": -6.55, "r²SCAN": -6.13, "PBEsol": -5.97}, "η_in_HSE06": 0.5}, {"nucleus": "¹⁷O", "count": 1, "place_Å": "2.15 -0.61 2.60", "from_the_nearest_atom_with_the_most_spin_Å": 3.19, "neighbours": "2 Si at 1.61 Å", "spin_on_each_atom": {"HSE06": 0.015, "DD-PBE0": 0.013, "r²SCAN": 0.017, "PBEsol": 0.019}, "spin_in_its_sphere_in_HSE06": {"s": 0.001, "p": 0.008}, "isotropic_a_MHz": {"HSE06": -6.23, "DD-PBE0": -6.23, "r²SCAN": -7.59, "PBEsol": -6.34}, "core's_part_of_a_in_HSE06_MHz": 1.27, "axial_b_MHz": {"HSE06": -1.89, "DD-PBE0": -1.67, "r²SCAN": -2.34, "PBEsol": -2.53}, "principal_values_in_HSE06_MHz": [-10.0, -4.35, -4.33], "axis_of_b_in_HSE06": "0.38 -0.27 0.88", "quadrupole_coupling_eQVzz/h_MHz": {"HSE06": -5.53, "DD-PBE0": -5.63, "r²SCAN": -5.26, "PBEsol": -5.21}, "η_in_HSE06": 0.17}, {"nucleus": "¹⁷O", "count": 1, "place_Å": "3.62 0.84 -1.08", "from_the_nearest_atom_with_the_most_spin_Å": 2.96, "neighbours": "2 Si at 1.61 to 1.62 Å", "spin_on_each_atom": {"HSE06": 0.019, "DD-PBE0": 0.017, "r²SCAN": 0.023, "PBEsol": 0.026}, "spin_in_its_sphere_in_HSE06": {"p": 0.015}, "isotropic_a_MHz": {"HSE06": -1.74, "DD-PBE0": -2.44, "r²SCAN": -2.39, "PBEsol": -0.59}, "core's_part_of_a_in_HSE06_MHz": 2.62, "axial_b_MHz": {"HSE06": -3.48, "DD-PBE0": -3.08, "r²SCAN": -4.18, "PBEsol": -4.45}, "principal_values_in_HSE06_MHz": [-8.71, 1.77, 1.72], "axis_of_b_in_HSE06": "0.79 0.08 -0.61", "quadrupole_coupling_eQVzz/h_MHz": {"HSE06": -5.17, "DD-PBE0": -5.28, "r²SCAN": -4.91, "PBEsol": -4.85}, "η_in_HSE06": 0.2}], "agreement_between_methods": {"about": "Each is against HSE06. The overlap is 1 − Σ|s − s′|/Σ(|s| + |s′|) over all atoms, and is 1 where their spins are the same. The counts and the mean are over the shells above that have a principal value of 5 MHz or more in HSE06, and the mean is of the changes' sizes, in the principal value whose axis lies nearest to that of HSE06's largest.", "DD-PBE0": {"overlap_of_the_atoms'_spins": 0.98, "shells_with_the_same_sign_of_a": "7 of 7", "same_strongest_shell": true, "mean_change_in_the_largest_principal_value_percent": 3}, "r²SCAN": {"overlap_of_the_atoms'_spins": 0.98, "shells_with_the_same_sign_of_a": "7 of 7", "same_strongest_shell": true, "mean_change_in_the_largest_principal_value_percent": 20}, "PBEsol": {"overlap_of_the_atoms'_spins": 0.94, "shells_with_the_same_sign_of_a": "7 of 7", "same_strongest_shell": true, "mean_change_in_the_largest_principal_value_percent": 10}}, "host_crystal": {"space_group": "P3_221", "primitive_cell_Å": ["4.9192 0.0000 0.0000", "-2.4596 4.2602 0.0000", "0.0000 0.0000 5.4160"], "supercell_matrix": [[-2, 1, 0], [-2, -3, 0], [2, 1, 2]], "nearest_image_Å": 13}, "run_times": ["a rough start in PBEsol or PBEsol+U, an HSE06 relaxation, and the couplings in HSE06 and then in the three other methods, in VASP (144 atoms): 4,937 s on 16 vCPUs (AMD EPYC)."]}